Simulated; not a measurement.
{"formula": "Ag3In4", "space_group": "P-3", "property": "relaxed structure and formation energy", "method": {"name": "r²SCAN", "program": "dft", "known_error": "On alloys and other crystals with few anions or none in our tests, it missed measured formation enthalpies by 0.05 eV per atom and volumes by 1.5% on average. Its competing phases and elements may have used any of our builds. Put on one zero, their energies agreed within 0.13 meV per atom in nine of ten, but about one magnetic run in fifty ended in another state."}, "notes": ["A learned potential took the relaxation's first steps, and DFT finished it. No distortion of lower symmetry was looked for, except any that an order of spins or orbitals brings, so the crystal may be unstable against one.", "The hull is built from a list of measured and predicted phases of these elements, in the same method. Most of those were relaxed by a learned potential and then loosely by DFT, which in a few left the potential's cell as it was.", "In our tests the cohesive energies of 22 transition metals missed by 0.4 eV per atom on average, and a compound carries its elements' errors in proportion.", "The states at the Fermi level are averaged over about 0.1 eV.", "A label such as Ag1 counts that element's sites, in the structure's order.", "The formation energy is relative to fcc Ag and tetragonal In.", "Our list of phases has no other structure of this formula, so none was compared."], "structure": {"cell": {"a": 12.174, "c": 3.592}, "sites": [["Ag", "1a", 0, 0, 0], ["Ag", "2d", "1/3", "2/3", 0.2861], ["Ag", "6g", 0.1276, 0.4217, 0.2663], ["In", "6g", 0.0254, 0.7877, 0.2452], ["In", "6g", 0.127, 0.6246, 0.7803]], "relaxed_in": "r²SCAN", "before_relaxation": {"source": "a calculated one from the Alexandria database", "space_group": "P-3", "cell": {"a": 12.289, "c": 3.656}, "sites": [["Ag", "1a", 0, 0, 0], ["Ag", "2d", "1/3", "2/3", 0.2708], ["Ag", "6g", 0.1278, 0.4212, 0.2609], ["In", "6g", 0.024, 0.7873, 0.2512], ["In", "6g", 0.1264, 0.6233, 0.7674]]}}, "values": {"formation_energy_eV_per_atom": 0.0, "energy_above_hull_meV_per_atom": 63, "cohesive_energy_eV_per_atom": 2.6, "band_gap_eV": 0.0, "states_at_fermi_level_per_eV_per_atom": 0.3, "unenhanced_sommerfeld_coefficient_mJ_per_K2_per_mol_of_atoms": 0.71, "density_g_per_cm3": 8.46, "volume_Å3_per_atom": 21.96, "magnetic_order": "none", "dimensions_of_bonding": 3, "is_polar": false, "nearest_neighbours_Å": {"Ag–Ag": 2.78, "Ag–In": 2.86}, "neighbours": {"Ag1": "6 In at 2.89 Å and 2 Ag at 3.59 Å", "Ag2": "3 Ag at 2.78 Å and 6 In (3 at 2.90 and 3 at 2.93 Å)", "Ag3": "3 Ag (1 at 2.78 and 2 at 3.59 Å) and 8 In at 2.86 to 3.24 Å", "In1": "4 Ag at 2.88 to 2.93 Å and 8 In at 3.27 to 3.59 Å", "In2": "7 Ag at 2.86 to 3.24 Å and 6 In at 3.27 to 3.67 Å"}, "lowest_mixture_of_other_formulas": [{"formula": "AgIn2", "space_group": "Fm-3m", "share_of_atoms": 0.771, "formation_energy_eV_per_atom": -0.066, "structure_is_by_analogy": true}, {"formula": "Ag3In", "space_group": "Pmmn", "share_of_atoms": 0.229, "formation_energy_eV_per_atom": -0.054, "structure_is_by_analogy": true}], "energy_above_that_mixture_meV_per_atom": 63}, "notes_on_the_results": {"notes": ["The AgIn₂ in the mixture lies 19 meV per atom below a measured form, which is in space group I4/mcm (COD 1509415).", "The relaxed crystal is itself among the listed phases, one from Alexandria.", "No lower state came from starting with parallel spins."]}, "run_times": {"relaxation_and_ground_state": ["The learned potential PET-MAD, first guess at the structure, which DFT may not use (21 atoms): 21 s on 4 vCPUs (Intel Xeon).", "r²SCAN single point, 2 runs (21 atoms): 33 s (72 k-points, light settings) and 46 s (28 k-points, spin-polarised) on 4 vCPUs (Intel Xeon).", "r²SCAN single point, 3 runs (21 atoms): from 16 s (72 k-points, spin-polarised, light settings) to 25 s (224 k-points) on 16 vCPUs (Intel Xeon), summing to 64 s.", "r²SCAN relaxation, 2 runs (21 atoms): 37 s (90 k-points, 7 steps) and 40 s (224 k-points, 5 steps) on 16 vCPUs (Intel Xeon).", "r²SCAN single point with band energies (21 atoms, 144 k-points, bands at 108 k-points): 64 s on 16 vCPUs (Intel Xeon).", "Together these used 61 vCPU-minutes."]}}